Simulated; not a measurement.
{"formula": "Ca6Pd2AuN", "space_group": "P2_1/c", "property": "orbital make-up of the electronic states", "method": {"name": "r²SCAN, with Löwdin's projections of the states", "program": "our DFT code", "known_error": "In our tests on 61 crystals, our DFT code and VASP agreed within 0.05 eV on a centre and 1 point on a share nine times in ten, but another choice of orbitals often changes a share by 10 to 60% of itself, and typically moves a centre by 0.1 eV, or by 0.3 for an early metal's d and 0.7 for a metal's p."}, "notes": ["Our DFT code projects the states on free atoms' orbitals, made orthogonal by Löwdin's method, and our own script averages over energy, so counts and shares are approximate.", "A shell's centre is the mean energy of the middle 80% of its filled states, over all its element's atoms, and its marks are the means around their 10% and 90% points. Its count includes its share of the bonds, so a formally empty shell has one too.", "What a shell has below the lowest energy that is counted, as in the 2s bands of N, O and F, is left out, so its count can be short.", "Energies are from the Fermi level, and states are counted down to −12 eV. A shell may have gaps between its marks, so its centre is a mean and needn't be a level. Weight in a distant band can pull a mark far out, and the centre too.", "Densities of states are of both spins, and are converged to about 5%, except beside narrow peaks and in dips. Those at the Fermi level are averaged over about 0.1 eV, so beside a steep edge they take in its tail.", "The empty d shell of Ca is projected on for the shares, and not for the counts.", "The d shell of Ca is wide enough to take in part of the neighbours' states, so its weight at the Fermi level can be too high.", "These states are calculated without spin–orbit coupling, which would split Au 5d."], "caution": "Some of these results are doubtful; see the notes after them.", "structure": {"cell": {"a": 6.8, "b": 7.477, "c": 11.633, "beta": 122.38}, "sites": [["Ca", "4e", 0.1434, 0.1569, 0.4398], ["Ca", "4e", 0.2879, 0.7092, 0.4325], ["Ca", "4e", 0.4144, 0.0464, 0.2732], ["Pd", "4e", 0.1984, 0.106, 0.7395], ["Au", "2a", 0, 0, 0], ["N", "2d", 0.5, 0, 0.5]], "relaxed_in": "r²SCAN", "starting_structure": "a calculated one from the Alexandria database"}, "values": {"filled_shells": {"Pd 4d": {"electrons_per_atom": 9.7, "centre_eV": -2.72, "lower_mark_eV": -3.0, "upper_mark_eV": -2.4}, "Au 5d": {"electrons_per_atom": 9.9, "centre_eV": -4.77, "lower_mark_eV": -4.9, "upper_mark_eV": -4.7}, "N 2p": {"electrons_per_atom": 4.9, "centre_eV": -2.39, "lower_mark_eV": -3.1, "upper_mark_eV": -1.6}}, "states_at_the_fermi_level_per_eV_per_atom": 0.44, "mean_states_per_eV_per_atom_in_ranges_from_the_fermi_level": {"−1.5 to 0 eV": 0.27, "−0.3 to 0 eV": 0.51, "0 to 0.3 eV": 0.48, "0 to 1.5 eV": 0.55}, "shares_at_the_fermi_level_percent": {"Ca 3d": 45, "N 2p": 4, "Pd 4d": 3, "Au 5d": 1, "the rest": 47}, "states_at_the_fermi_level_per_eV_per_atom_of_its_element": {"Ca 3d": 0.34, "Pd 4d": 0.071, "Au 5d": 0.025, "N 2p": 0.19}}, "ground_state": {"method": "r²SCAN", "program": "our DFT code", "energy_above_hull_meV_per_atom": 81, "magnetic_order": "none"}, "notes_on_the_results": {"notes": ["Within 1.5 eV of the Fermi level the density of states, per eV and atom and averaged over about 0.1 eV, is highest (0.91) at +1.35 eV. Unaveraged, it is under 0.002, as in a gap or a very light band, from about −1.57 to −1.27 eV.", "The rest of the states lies in shells that aren't named, such as most elements' outer s, or in no orbital, as between the atoms. At the Fermi level it is so large that the named shells are a poor description. Most metals' empty p shells aren't projected on, so their neighbours' counts and shares take in part of that weight."]}, "run_times": {"this_property": ["Our DFT code, r²SCAN single point with density of states, 2 runs (20 atoms, 120 k-points, 630-point k-mesh for the density of states): 1.9 to 3.1 min each on 16 vCPUs (Intel Xeon).", "Of these, the runs added for the analysis of the shells (methods run: r²SCAN) used 50 vCPU-minutes.", "Of these, the runs added for the analysis of the Fermi level (methods run: r²SCAN) used 31 vCPU-minutes.", "A calculation may also rest on runs that weren't added for it."]}}